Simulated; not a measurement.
{"formula": "RbFeTeO6", "space_group": "P312", "property": "magnetic ordering temperature, exchange couplings and magnons", "method": {"name": "r²SCAN+U (U = 2.5 eV on Fe) fit to collinear orders' energies, with a classical Monte Carlo", "program": "The DFT code and UppASD 6.0.2", "known_error": "On oxides and fluorides with a U it was mostly too low, and came within a quarter of the measured ordering temperature for 7 of 9 in our first test but only 1 of 11 in a second, where it gave 0.1 to 2 times the measured one, and it was far too high for a ferromagnetic iodide."}, "notes": ["These values belong to the calculated collinear order, which may well not be the real one, and another order would have others.", "The couplings are from the energies of collinear orders, with the relaxed crystal held. 16 runs were made, in cells of up to 36 atoms. The k-meshes have 18 to 48 points.", "The Curie–Weiss temperature is much rougher than an ordering temperature, and can have the wrong sign where couplings compete.", "A coupling's neighbours are the number of such pairs that an atom of its first site has, on average.", "With the same couplings, quantum spins S would have mean-field and Curie–Weiss temperatures (S + 1)/S times as large as these classical ones.", "With a U the couplings and magnons may still be too strong. Classical spins order too low, which can hide that in the temperature.", "The values leave out spin–orbit coupling.", "The remaining notes are on the crystal's structure and ground state.", "In our tests on oxides, the gap in r²SCAN with a U missed measured ones by 0.5 eV on average, and was about as often too wide as too narrow.", "r²SCAN+U can choose the wrong magnetic order, or give one to a crystal that really has none."], "caution": "Some of these results are doubtful; see the notes after them.", "values": {"curie_temperature_K": 3.7, "mean_field_temperature_K": 7.8, "curie_weiss_temperature_K": 7.8, "model_keeps_the_order": true, "magnon_bandwidth_meV": 2.0, "mean_spins_with_what_they_induce_μB": {"Fe": 3.0}, "chief_couplings": [{"pair": "Fe–Fe", "distance_Å": 5.05, "neighbours": 6, "J_meV": 0.33}]}, "structure": {"cell": {"a": 5.054, "c": 6.388}, "sites": [["Rb", "1a", 0, 0, 0], ["Fe", "1d", "1/3", "2/3", 0.5], ["Te", "1f", "2/3", "1/3", 0.5], ["O", "6l", 0.0089, 0.3885, 0.3328]], "relaxed_in": "r²SCAN+U (U = 2.5 eV on Fe)", "starting_structure": "a calculated one from the Alexandria database"}, "ground_state": {"method": "r²SCAN+U", "program": "dft", "energy_above_hull_meV_per_atom": 69, "magnetic_order": "ferromagnetic", "kind_of_order_is_decided_in_this_method": false}, "notes_on_the_results": {"notes": ["They are fitted to E = −Σ J e·e over pairs of unit vectors, so a positive J favours parallel spins. There are 5 couplings, out to 8.8 Å, which take in those of longer bonds. Of the couplings, 4 are too small to tell from none, and taken as none. The fit misses the energies by 0.01 meV per spin, where those energies span 1.4 meV per spin.", "All of one atom's couplings add up to: Fe +2.01 meV.", "In the model this order is stable against every small turn, so no spiral, canting or other order lies lower.", "In one direction its order has next to no stiffness, since its layers or chains are hardly coupled or since couplings cancel, and a lone layer or chain of such spins never quite orders. So the Monte Carlo's figure is only an estimate: the temperature at which the order spreads across the finite sample that was simulated, or across one of its layers. Whether and where the real crystal orders would depend on its anisotropy and on quantum fluctuations, which are left out.", "The magnons are from linear spin-wave theory without anisotropy, and some spins twist almost freely, at least in one direction, so no stiffness is given for the long waves.", "The remaining notes are on the crystal's structure and ground state.", "The magnetic order is undecided, since the lowest states are too close to rank with confidence."]}, "run_times": {"this_property": ["r²SCAN+U single point, 6 runs (18 atoms, spin-polarised): from 28 s (48 k-points) to 38 s (36 k-points) on 4 vCPUs (Intel Xeon), summing to 3.3 min.", "r²SCAN+U single point, 10 runs (36 atoms, spin-polarised): from 12 s (18 k-points) to 35 s (20 k-points) on 16 vCPUs, summing to 3.6 min.", "UppASD, classical Heisenberg Monte Carlo temperature scan with the model's ground state and spin waves (1 spin and 3 couplings per cell, supercells of some thousands of spins): 21 s on 16 vCPUs (AMD EPYC).", "Together these used 77 vCPU-minutes."]}}